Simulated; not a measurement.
{"formula": "RbGaUBr6", "space_group": "P-31c", "property": "refractive index and optical absorption", "method": {"name": "r²SCAN+U by independent particles, moved to HSE06's gap, without excitons, local fields, phonons or spin–orbit coupling", "program": "dft", "known_error": "We have no test on magnets, and in our tests on 54 other crystals with direct gaps over 1.2 eV, it missed the refractive index measured below the gap by 3% on average."}, "notes": ["In a magnet one shift for all transitions is crude, and those within an ion's own shell, which colour many such crystals, are missing. With uranium, spin–orbit coupling could lower the edge by anything from almost nothing to about 1.2 eV, and no value from this spectrum is corrected for that. If p, d or f levels of uranium form a band edge, spin–orbit coupling mixes them, which can brighten a weak or forbidden transition, though not one that parity forbids, and can shrink the spread between polarisations. r²SCAN+U misplaces the f levels of uranium, so the transitions from or to them are unreliable.", "Spin–orbit coupling, which is left out, splits a partly filled f shell, and may change the gap and this spectrum markedly.", "The onsets share the error of HSE06's gap. We have no test on such magnets, and in our tests on four magnetic dioxides of actinides HSE06 missed the measured gap by 0.3 eV on average.", "The remaining notes are on the crystal's structure and ground state.", "The ground state's moments on uranium are the spins alone, without the orbital moments that spin–orbit coupling brings. The real moments on uranium, and their order, may be quite different, or they may vanish.", "In our tests on UO₂, CeO₂ and CeF₃, the gap in r²SCAN+U was about 1 to 3 eV too narrow (against the measured gaps in Chen and Kaltsoyannis, J. Phys. Chem. C 126, 11426, 2022; Lukens et al., Chemical Science, 2023; and Itoh et al., Journal of Luminescence, 2009).", "With spin–orbit coupling a gap in r²SCAN+U is usually too narrow, so it needn't be nearer the real one than the gap without.", "r²SCAN+U can choose the wrong magnetic order, or give one to a crystal that really has none."], "caution": "Some of these results are doubtful; see the notes after them.", "structure": {"cell": {"a": 7.764, "c": 14.138}, "sites": [["Rb", "2b", 0, 0, 0], ["Ga", "2c", "1/3", "2/3", 0.25], ["U", "2d", "2/3", "1/3", 0.25], ["Br", "12i", 0.029, 0.3849, 0.6354]], "relaxed_in": "r²SCAN+U (U = 1 eV on uranium)", "starting_structure": "a calculated one from the Alexandria database"}, "values": {"refractive_index_at_long_wavelengths": 1.8, "electronic_permittivity": 3.24, "refractive_index_at_589_nm": 1.86, "refractive_index_at_589_nm_by_polarisation": {"across c": 1.89, "along c": 1.8}, "birefringence_at_long_wavelengths": 0.062, "birefringence_at_589_nm": 0.086, "abbe_number": null, "onset_of_direct_absorption_at_1_per_μm_eV": 2.65, "onset_above_band_gap_eV": 0.04, "onset_of_direct_absorption_at_10_per_μm_eV": 4.03, "direct_absorption_at_589_nm_per_μm": 0, "efficiency_of_an_ideal_solar_cell_0.5_μm_thick_by_direct_absorption_percent": 6.4}, "ground_state": {"method": "r²SCAN+U", "program": "dft", "energy_above_hull_meV_per_atom": 107, "magnetic_order": "ferromagnetic", "kind_of_order_is_decided_in_this_method": false}, "notes_on_the_results": {"notes": ["Every transition is moved up by 1.14 eV, which makes the least direct gap 2.65 eV, as in HSE06. The band gap in HSE06 is 2.62 eV, and without phonons nothing is absorbed between the two.", "The transition across r²SCAN+U's least direct gap, at Γ, is weak: its Kane energy 2|p|²/m is 0.02 eV, as a mean over polarisations (0.02 across c and 0.00 along c). Several states lie at each end, and the Kane energy is summed over those at one end. The first transition at that point whose mean Kane energy is 1 eV or more lies 2.42 eV higher.", "Some polarisation reaches 1 per μm at 2.65 eV, but from 2.93 to 3.13 eV none does, and only at 3.89 eV do they all. By axis, it is first reached at 2.65 eV across c and 3.89 eV along c. In between, the strongest absorption falls back to 0.02 per μm, at 3.00 eV.", "Up to 10 eV, the mean ε₂, smoothed by 0.1 eV, has 7 peaks, of which the lowest in energy and the most prominent are 0.21 at 3.4 eV, 2.6 at 5.2 eV, 4.0 at 5.8 eV and 4.7 at 7.2 eV.", "The mean index rises by 0.0753 from 656 to 486 nm, for an Abbe number of 11.4, which doesn't count, since the crystal absorbs at or near those wavelengths.", "Sunlight (AM1.5G) offers 4.9 mA/cm² above the band gap of 2.62 eV, of which a film 500 nm thick on a mirror, with no reflection at its front, absorbs 3.0. With only the radiative loss of a perfect absorber with that gap, a film's efficiency would be 6.4%.", "A weaker band lies below the main absorption, and the onset at 1 per μm may be either's.", "The remaining notes are on the crystal's structure and ground state.", "The magnetic order is undecided, since the lowest states are too close to rank with confidence. The spins lie 7.8 Å or more apart and hardly couple, so they would be paramagnetic at all but the lowest temperatures."]}, "run_times": {"this_property": ["HSE06 single point with band energies (18 atoms, 12 k-points, bands at 3 k-points, spin-polarised): 4.2 min on 16 vCPUs (AMD EPYC).", "HSE06 single point with band energies (18 atoms, 12 k-points, bands at 3 k-points, spin-polarised): 4.5 min on 32 vCPUs (Intel Xeon).", "PBEsol+U single point, 2 runs (18 atoms, 4 k-points, spin-polarised): 20 to 21 s each on 4 vCPUs (Intel Xeon).", "PBEsol+U search for the lowest filling of the orbitals (18 atoms, 4 k-points, spin-polarised, light settings): 57 s on 4 vCPUs (Intel Xeon).", "r²SCAN+U single point with independent-particle optics, 2 runs (18 atoms, 75 k-points, spin-polarised): 50 s (1 k-point for the optics, 64 empty bands) and 16 min (147 empty bands, k·p interpolation between the k-points) on 16 vCPUs (Intel Xeon).", "Together these used 8.2 vCPU-hours."]}}